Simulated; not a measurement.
{"formula": "FeH2I5", "space_group": "P2_1/m", "property": "magnetic ground state among collinear orders", "method": {"name": "r²SCAN+U+rVV10 (U = 2.5 eV on Fe)", "program": "dft", "known_error": "On oxides and halides with a U in our tests, it told rightly whether a magnet has a net moment or is an antiferromagnet in 158 of 184, missed measured ordered moments by 0.3 μB on average, and gave an order to 10 of 11 that really have none. Its competing phases and elements may have used any of our builds. Put on one zero, their energies agreed within 0.13 meV per atom in nine of ten, but about one magnetic run in fifty ended in another state."}, "notes": ["The moments are spins alone, and a site's is that within a sphere whose radius is about 0.4 of its atom's shortest bond.", "A label such as I2 counts that element's sites, in the structure's order.", "The values with spin–orbit coupling rest on a further run, with no atom moved and the spins started along c. All the others leave it out.", "In our tests on five chlorides and bromides, the gap in r²SCAN with a U was up to 1.5 eV too narrow.", "With spin–orbit coupling a gap in r²SCAN+U+rVV10 is usually too narrow, so it needn't be nearer the real one than the gap without."], "caution": "Some of these results are doubtful; see the notes after them.", "structure": {"cell": {"a": 4.167, "b": 19.706, "c": 7.125, "beta": 103.51}, "sites": [["Fe", "2e", 0.1548, 0.25, 0.3941], ["H", "4f", 0.3882, 0.5539, 0.0956], ["I", "2e", 0.7504, 0.25, 0.6337], ["I", "4f", 0.0816, 0.1457, 0.1908], ["I", "4f", 0.2953, 0.052, 0.722]], "relaxed_in": "r²SCAN+U+rVV10 (U = 2.5 eV on Fe)", "starting_structure": "a calculated one from the Alexandria database"}, "values": {"magnetic_order": "antiferromagnetic", "kind_of_order_is_decided_in_this_method": true, "net_moment_μB_per_formula_unit": 0.0, "site_moments_μB": {"Fe": [3.78, -3.78], "I2": [0.15, -0.15]}, "with_spin_orbit": {"sizes_of_spin_moments_μB": {"Fe": 3.76, "I": {"from": 0.0, "to": 0.15}}}, "without_it_on_the_same_k_points": {"sizes_of_spin_moments_μB": {"Fe": 3.78, "I": {"from": 0.0, "to": 0.15}}}, "list_of_orders": [{"order": "spins opposed in all of the Fe–Fe pairs at 4.17 Å, none at 7.13 Å and none at 10.10 Å", "energy_meV_per_magnetic_atom": -56}, {"order": "spins opposed in all of the Fe–Fe pairs at 4.17 Å, none at 7.13 Å and half at 10.10 Å", "energy_meV_per_magnetic_atom": -56}, {"order": "the ground state's order (spins opposed in all of the Fe–Fe pairs at 4.17 Å, none at 7.13 Å and all at 10.10 Å)", "energy_meV_per_magnetic_atom": -56}, {"order": "spins opposed in all of the Fe–Fe pairs at 4.17 Å, all at 7.13 Å and none at 10.10 Å", "energy_meV_per_magnetic_atom": -56}, {"order": "parallel spins", "energy_meV_per_magnetic_atom": 0}]}, "ground_state": {"method": "r²SCAN+U+rVV10", "program": "dft", "energy_above_hull_meV_per_atom": 94}, "notes_on_the_results": {"notes": ["By their coarse meshes of k-points, the list's energies can be several meV off.", "The crystal's relaxation began in space group Cmcm with 16 atoms in the primitive cell, and didn't keep that symmetry.", "Spins are opposed in all of the Fe–Fe pairs at 4.17 Å. The spins form (100) layers 1.2 to 2.8 Å apart, two up and two down.", "No state is clearly lower than this one, of those found from 23 collinear starts. The list's distances and energies, per Fe, are from rougher runs with fewer k-points, on one structure close to the final one. With the two compared states relaxed and with the full k-points, this state lies 53 meV per Fe below parallel spins. With the full k-points, and relaxed, the order that promised the most (at −56 in the rougher runs) lies 0.5 meV per Fe below this state. The list leaves out further states, from −3.6 up.", "Parallel spins gain 17.5 meV per Fe by a distortion that changes the crystal's symmetry, to which an opposed order led, and the comparison allows for that.", "The ground state's band edges weren't searched for again with spin–orbit coupling, so its gap with that may be too wide."]}}